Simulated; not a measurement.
{"formula": "V2S3", "space_group": "P2_1/c", "property": "band gap", "method": {"name": "HSE06, without phonons or spin–orbit coupling", "program": "dft", "known_error": "In our tests on 44 magnetic insulators of 3d metals, HSE06 missed the measured gap, mostly an edge of absorption, by 0.7 eV on average, and was usually too wide."}, "notes": ["Whether the gap is direct is judged in the zone of the magnetic cell, which is twice as large as the crystal's primitive cell and folds its bands.", "HSE06 can open a false gap in a magnetic chalcogenide, pnictide or intermetallic compound of V, Cr, Fe, Co or Ni that is really a metal, or make a real gap far too wide: in one of our tests three times the measured one.", "The remaining notes are on the crystal's structure and ground state.", "Without a U, r²SCAN can turn an insulating sulfide or selenide with moments into a metal, as r²SCAN did GaV₄S₈ in our tests, though most such metals had no gap in HSE06 either.", "r²SCAN can give a metal moments that are too large, or that the real one lacks, and can choose the wrong order.", "r²SCAN's large moments on V made several metals' volumes over 5% too large in our tests."], "caution": "The crystal's structure or ground state is in some doubt; see the notes after the results.", "structure": {"cell": {"a": 5.995, "b": 10.081, "c": 11.4, "beta": 90.04}, "sites": [["V", "4e", 0.2316, 0.0828, 0.4886], ["V", "4e", 0.2362, 0.7466, 0.4986], ["V", "4e", 0.2426, 0.0761, 0.008], ["V", "4e", 0.261, 0.0838, 0.7468], ["S", "4e", 0.0755, 0.586, 0.8722], ["S", "4e", 0.0861, 0.2441, 0.8743], ["S", "4e", 0.0872, 0.5817, 0.3725], ["S", "4e", 0.4121, 0.5797, 0.1151], ["S", "4e", 0.4168, 0.247, 0.6156], ["S", "4e", 0.4214, 0.5863, 0.6225]], "relaxed_in": "r²SCAN", "starting_structure": "a guess, made by putting other elements into another crystal's structure, and relaxing or resizing it with learned potentials"}, "values": {"band_gap_eV": 0.34, "gap_type": "indirect", "least_direct_gap_eV": 0.37}, "ground_state": {"method": "r²SCAN", "program": "dft", "energy_above_hull_meV_per_atom": 18, "band_gap_eV": 0.0, "magnetic_order": "antiferromagnetic", "kind_of_order_is_decided_in_this_method": false}, "notes_on_the_results": {"notes": ["The remaining notes are on the crystal's structure and ground state.", "The crystal's relaxation began in space group P-31c with 20 atoms in the primitive cell, and didn't keep that symmetry.", "The magnetic order is undecided, since the states that were compared may fill their orbitals differently.", "Against the structure on which the magnetic orders were first compared, the lowest one's relaxation strains the crystal by up to 3.4% and shifts atoms by up to 0.17 Å."]}, "run_times": {"this_property": ["HSE06 single point with band energies, 3 runs (80 atoms, 4 k-points, spin-polarised): from 5.4 min (bands at 3 k-points) to 9.5 min (bands at 5 k-points) on 32 vCPUs (Intel Xeon), summing to 23 min.", "PBEsol+U single point, 7 runs (80 atoms, 2 k-points, spin-polarised): 32 to 69 s each on 4 vCPUs (AMD EPYC), summing to 5.9 min.", "PBEsol+U search for the lowest filling of the orbitals (80 atoms, 2 k-points, spin-polarised, light settings): 5.3 min on 16 vCPUs (AMD EPYC).", "Together these used 14 vCPU-hours."]}}